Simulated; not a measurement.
{"formula": "Ba2HfSe2S2", "space_group": "I4/mmm", "property": "refractive index and optical absorption", "method": {"name": "r²SCAN+rVV10 by independent particles, moved to HSE06's gap, without excitons, local fields, phonons or spin–orbit coupling", "program": "dft", "known_error": "In our tests on 54 crystals with direct gaps over 1.2 eV, it missed the refractive index measured below the gap by 3% on average, while Abbe numbers were about a quarter too high, and absorption near the edge was often only half the measured."}, "notes": ["The onsets share the error of HSE06's gap. In our tests on 150 semiconductors to which it gave 1 to 4 eV, HSE06 missed the measured gap by 0.3 eV on average, and was up to about 1 eV too narrow in ionic ones.", "The remaining notes are on the crystal's structure and ground state.", "With spin–orbit coupling a gap in r²SCAN+rVV10 is usually too narrow, so it needn't be nearer the real one than the gap without."], "caution": "Some of these results are doubtful; see the notes after them.", "values": {"refractive_index_at_long_wavelengths": 2.57, "electronic_permittivity": 6.6, "refractive_index_at_589_nm": 2.88, "refractive_index_at_589_nm_by_polarisation": {"across c": 2.87, "along c": 2.89}, "birefringence_at_long_wavelengths": 0.004, "birefringence_at_589_nm": 0.02, "abbe_number": null, "onset_of_direct_absorption_at_1_per_μm_eV": 2.33, "onset_above_band_gap_eV": 0.93, "onset_of_direct_absorption_at_10_per_μm_eV": 2.65, "direct_absorption_at_589_nm_per_μm": 0.45, "efficiency_of_an_ideal_solar_cell_0.5_μm_thick_by_direct_absorption_percent": 14.9}, "structure": {"cell": {"a": 4.939, "c": 16.352}, "sites": [["Ba", "4e", 0, 0, 0.3611], ["Hf", "2a", 0, 0, 0], ["Se", "4e", 0, 0, 0.1644], ["S", "4c", 0, 0.5, 0]], "relaxed_in": "r²SCAN+rVV10", "starting_structure": "a calculated one from the Alexandria database"}, "ground_state": {"method": "r²SCAN+rVV10", "program": "dft", "energy_above_hull_meV_per_atom": 0, "magnetic_order": "none"}, "notes_on_the_results": {"notes": ["Every transition is moved up by 0.44 eV, which makes the least direct gap 1.40 eV, as in HSE06. That is also its band gap.", "The transition across r²SCAN+rVV10's least direct gap, at Γ, is forbidden or nearly so: its Kane energy 2|p|²/m is under 0.01 eV. The first transition at that point whose mean Kane energy is 1 eV or more lies 0.92 eV higher.", "Direct absorption that is under 1 per μm, but can still matter in a thick piece, begins at the least direct gap of 1.40 eV.", "Some polarisation reaches 1 per μm at 1.77 eV, but from 1.90 to 2.31 eV none does, and only at 2.41 eV do they all. By axis, it is first reached at 1.77 eV across c and 2.41 eV along c. In between, the strongest absorption falls back to 0.56 per μm, at 2.26 eV.", "Up to 8 eV, the mean ε₂, smoothed, has peaks of 8.7 at 3.6 eV and 7.7 at 6.3 eV.", "Light of 589 nm lies above the direct gap, so the index there is the real part of a complex one, which we haven't tested and which can change fast with the wavelength. The mean index rises by 0.3918 from 656 to 486 nm, for an Abbe number of 4.8, which doesn't count, since the crystal absorbs at or near those wavelengths.", "Sunlight (AM1.5G) offers 32.8 mA/cm² above the band gap of 1.40 eV, of which a film 500 nm thick on a mirror, with no reflection at its front, absorbs 14.9. With only the radiative loss of a perfect absorber with that gap, a film's efficiency would be 14.9%.", "Spin–orbit coupling, which is left out, narrows the least direct gap by 0.13 eV, and may move the onsets by as much.", "A weaker band lies below the main absorption, and the onset at 1 per μm may be either's.", "The remaining notes are on the crystal's structure and ground state.", "At its size, the gap in r²SCAN+rVV10 is typically 20 to 40% too narrow, by our tests, and can be under half the real one."]}, "run_times": {"this_property": ["HSE06 single point with band energies (7 atoms, 72 k-points, bands at 2 k-points): 22 s on 16 vCPUs (AMD EPYC).", "r²SCAN+rVV10 single point with independent-particle optics, 2 runs (7 atoms, 147 k-points): 19 s (1 k-point for the optics, 27 empty bands) and 98 s (51 empty bands) on 4 vCPUs (AMD EPYC).", "Together these used 14 vCPU-minutes."]}}